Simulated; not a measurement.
{"formula": "Y2ZrP3", "space_group": "I4/mmm", "property": "electric field gradients and quadrupole couplings", "method": {"name": "r²SCAN", "program": "dft", "known_error": "In our tests on 74 crystals, 83 quadrupole couplings of various elements lay typically 10% from the measured ones, and within 25% four times in five, though small ones can be far off."}, "notes": ["The gradients are for atoms at rest. Vzz is the tensor's principal value of largest size. A coupling is the size of eQVzz/h, for the isotope's tabulated quadrupole moment Q (Stone, IAEA, INDC(NDS)-0833, 2021). A site's number counts its element's sites in the structure's order."], "caution": "Some of these results are doubtful; see the notes after them.", "values": {"sites": {"Y": {"Vzz_1e21_V_per_m2": 1.98, "asymmetry": 0.0}, "Zr": {"Vzz_1e21_V_per_m2": -5.97, "asymmetry": 0.0, "Vzz_axis": "along c (towards a neighbouring P)", "isotope": "91Zr", "quadrupole_coupling_size_MHz": 25.4, "highest_NQR_line_MHz": 7.62}, "P1": {"Vzz_1e21_V_per_m2": -2.59, "asymmetry": 0.0}, "P2": {"Vzz_1e21_V_per_m2": 0.93, "asymmetry": 0.0}}}, "structure": {"cell": {"a": 3.92, "c": 16.563}, "sites": [["Y", "4e", 0, 0, 0.3335], ["Zr", "2a", 0, 0, 0], ["P", "2b", 0, 0, 0.5], ["P", "4e", 0, 0, 0.1615]], "relaxed_in": "r²SCAN", "starting_structure": "a calculated one from the Alexandria database"}, "ground_state": {"method": "r²SCAN", "program": "dft", "energy_above_hull_meV_per_atom": 41, "magnetic_order": "none"}, "notes_on_the_results": {"notes": ["At Y, P1 and P2, a coarser mesh of k-points may change the gradient by up to a quarter, or by 0.04 × 10²¹ V/m² where it is small."]}, "run_times": {"this_property": ["r²SCAN single point with electric field gradients (6 atoms, 3,087 k-points): 7 s on 16 vCPUs (AMD EPYC).", "r²SCAN single point with electric field gradients (6 atoms, 1,600 k-points): 16 s on 4 vCPUs (AMD EPYC).", "Together these used 2.9 vCPU-minutes."]}}